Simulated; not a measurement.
{"formula": "AuNb4Te8", "space_group": "R-3m", "property": "relaxed structure and formation energy", "method": {"name": "r²SCAN+rVV10", "program": "our DFT code", "known_error": "On compounds with a large volume per atom in our tests, it missed measured formation enthalpies by 0.06 eV per atom and volumes by 1.7% on average. Its competing phases and elements may have used any of our builds. Put on one zero, their energies agreed within 0.13 meV per atom in nine of ten, but about one magnetic run in fifty ended in another state."}, "notes": ["A learned potential took the relaxation's first steps, and DFT finished it. No distortion of lower symmetry was looked for, except any that an order of spins or orbitals brings, so the crystal may be unstable against one.", "The values with spin–orbit coupling rest on a further run, with no atom moved and the spins started along c. All the others leave it out. In our tests on six compounds, our DFT code and VASP differed by 0.01 eV per atom on average in the coupling's effect on the formation energy.", "The hull is built from a list of measured and predicted phases of these elements, in the same method. Most of those were relaxed by a learned potential and then loosely by DFT, which in a few left the potential's cell as it was.", "In our tests the cohesive energies of 22 transition metals missed by 0.4 eV per atom on average, and a compound carries its elements' errors in proportion.", "The states at the Fermi level are averaged over about 0.1 eV.", "A label such as Nb1 counts that element's sites, in the structure's order.", "The formation energy is relative to fcc Au, bcc Nb and trigonal Te.", "Our list of phases has no other structure of this formula, so none was compared."], "caution": "Some of these results are doubtful; see the notes after them.", "values": {"formation_energy_eV_per_atom": -0.377, "energy_above_hull_meV_per_atom": 128, "cohesive_energy_eV_per_atom": 4.29, "band_gap_eV": 0.0, "states_at_fermi_level_per_eV_per_atom": 0.59, "unenhanced_sommerfeld_coefficient_mJ_per_K2_per_mol_of_atoms": 1.39, "density_g_per_cm3": 7.35, "volume_Å3_per_atom": 27.61, "magnetic_order": "ferromagnetic", "kind_of_order_is_decided_in_this_method": false, "net_moment_μB_per_formula_unit": 1.15, "formation_energy_with_spin_orbit_eV_per_atom": -0.366, "band_gap_with_spin_orbit_eV": 0.0, "dimensions_of_bonding": 3, "is_polar": false, "nearest_neighbours_Å": {"Nb–Te": 2.8, "Au–Te": 2.91}, "neighbours": {"Au": "6 Te at 2.91 Å [AuTe₆ octahedron, angles 78 to 102°]", "Nb1": "6 Te at 2.81 Å [NbTe₆ octahedron, angles 82 to 98°]", "Nb2": "6 Te (4 at 2.80 and 2 at 2.81 Å) [NbTe₆ octahedron, angles 81 to 99°]", "Te1": "3 Nb at 2.81 Å", "Te2": "3 Nb (2 at 2.80 and 1 at 2.81 Å) and 1 Au at 2.91 Å"}, "shortest_distances_of_other_pairs_Å": {"Nb–Nb": 3.67}, "lowest_mixture_of_other_formulas": [{"formula": "NbTe2", "space_group": "C2/m", "share_of_atoms": 0.923, "formation_energy_eV_per_atom": -0.547, "structure_is_from": "the Materials Project"}, {"formula": "Au", "share_of_atoms": 0.077}], "energy_above_that_mixture_meV_per_atom": 128}, "structure": {"cell": {"a": 7.347, "c": 23.03}, "sites": [["Au", "3a", 0, 0, 0], ["Nb", "3b", 0, 0, 0.5], ["Nb", "9d", 0.5, 0, 0.5], ["Te", "6c", 0, 0, 0.247], ["Te", "18h", 0.1657, 0.8343, 0.0871]], "relaxed_in": "r²SCAN+rVV10", "before_relaxation": {"source": "a calculated one from the Alexandria database", "space_group": "R-3m", "cell": {"a": 7.328, "c": 24.052}, "sites": [["Au", "3a", 0, 0, 0], ["Nb", "3b", 0, 0, 0.5], ["Nb", "9d", 0.5, 0, 0.5], ["Te", "6c", 0, 0, 0.2444], ["Te", "18h", 0.1647, 0.8353, 0.0891]]}}, "notes_on_the_results": {"notes": ["Through its 6 Te, Au shares edges with 6 Nb, and corners with 6 Nb. Through its 6 Te, Nb1 shares edges with 6 Nb, and corners with 6 Au. Through its 6 Te, Nb2 shares edges with 2 Au and 6 Nb.", "The magnetic order is undecided, since the lowest states are too close to rank with confidence. DFT often gives a metal weak moments that the real one lacks, so this one's may not be real.", "Its states at the Fermi level have no value with spin–orbit coupling, since the ground state and the further runs with it and without it don't all have the same net moment, which may or may not be the coupling's doing."]}, "run_times": {"relaxation_and_ground_state": ["The learned potential PET-MAD, first guess at the structure, which DFT may not use (13 atoms): 18 s on 4 vCPUs (Intel Xeon).", "Our DFT code, r²SCAN+rVV10 single point, 2 runs (13 atoms): 13 s (108 k-points, light settings) and 23 s (25 k-points, spin-polarised) on 4 vCPUs (Intel Xeon).", "Our DFT code, r²SCAN+rVV10 single point, 10 runs: from 5 s (13 atoms, 108 k-points, spin-polarised, light settings) to 2.1 min (26 atoms, 54 k-points, spin-polarised, light settings) on 16 vCPUs, summing to 5.6 min.", "Our DFT code, r²SCAN+rVV10 relaxation, 2 runs (13 atoms, 100 k-points, spin-polarised, 5 steps): 11 to 15 s each on 16 vCPUs (AMD EPYC).", "Our DFT code, r²SCAN+rVV10 single point with band energies (13 atoms, 400 k-points, bands at 90 k-points, spin-polarised): 53 s on 16 vCPUs (Intel Xeon).", "Our DFT code, r²SCAN+rVV10 single point with density of states (13 atoms, 4×4×4 k-mesh, 8×8×8 k-mesh for the density of states, spin-polarised): 11 s on 16 vCPUs (AMD EPYC).", "Our DFT code, r²SCAN+rVV10+SOC single point with density of states (13 atoms, 4×4×4 k-mesh, 8×8×8 k-mesh for the density of states): 64 s on 16 vCPUs (Intel Xeon).", "Together these used 2.2 vCPU-hours."]}}